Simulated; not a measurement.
{"formula": "Zn2SeS", "space_group": "P3m1", "property": "point defect", "of": {"defect": "interstitial Se"}, "method": {"name": "r²SCAN supercell at one k-point, searched from several starting structures in PBEsol, corrected for its size, and set against HSE06's band edges", "program": "VASP 6.6.1, with our DFT code for the band edges and the permittivity, and pydefect 0.10.1 for the correction", "known_error": "This sort of defect wasn't checked systematically, but donors' levels deeper than 0.1 eV were 0.4 eV from measured ones on average, and anion vacancies' 0.6 eV; formation energies were 0.5 eV off for Schottky and Frenkel pairs, nearly all in halides, and a like calculation of neutral oxygen vacancies was 0.8 eV off."}, "notes": ["Charges from +2 to −2 were calculated, in a supercell of 48 atoms whose images lie 10.1 Å apart. There, at one mean-value k-point, away from Γ, VASP relaxed 22 defect structures with PBEsol, and then, with r²SCAN, the best at each charge that the defect held. A relaxation stops, often at its first step in the second functional, once it is predicted to gain under 4 meV more in the first or 8 meV in the second, and that gain is counted. One that runs out of steps may have up to 50 meV left. The size correction (after Kumagai and Oba) uses a static permittivity of 8.7 to 9.2 by axis.", "Each charge's spin was chosen in PBEsol, at a k-point that splits degenerate levels, so a higher one may be the true one. Only its likeliest places were calculated, so a lower one may have been missed. Only the nearest neighbours are listed, so longer bonds may be left out. HSE06 often makes so wide a gap too narrow, by a few tenths of an eV or, in the widest, by over 2 eV, so levels may lie further from one edge or both than is given, and one just inside the true gap may be missed. The edges' error also passes into the formation energies of charged states, and of those with a shallow or localised carrier.", "The remaining notes are on the crystal's structure and ground state.", "The gap in r²SCAN is typically 20 to 30% too narrow, by our tests."], "caution": "Some of these results are doubtful; see the notes after them.", "values": {"host_band_gap_eV": 2.66, "stable_charges": [1, 0, -2], "transition_levels": [{"charges": "+1/0", "above_valence_band_eV": 0.48, "below_conduction_band_eV": 2.18}, {"charges": "0/-2", "above_valence_band_eV": 2.43, "below_conduction_band_eV": 0.23}], "formation_energy_with_fermi_level_at_valence_band_top_eV": {"+2": 2.0, "+1": 1.98, "0": 2.46, "-1": 5.01, "-2": 7.32}, "formation_energy_with_fermi_level_in_mid_gap_eV": 2.46, "growth_for_these_energies": {"favours_the_defect": "most", "chemical_potentials_from_elements_at_0_K_eV": {"Se": 0.0}, "in_equilibrium_with": ["the phases into which the crystal would decompose, in its place", "elemental Se"]}, "opposite_growth": {"chemical_potentials_from_elements_at_0_K_eV": {"Se": -1.7}, "in_equilibrium_with": ["the phases into which the crystal would decompose, in its place", "elemental Zn", "solid ZnS from the Materials Project"], "adds_to_formation_energy_eV": 1.7}, "unpaired_electrons": {"+1": 1, "0": 0, "-2": 0}, "capture_of_a_carrier": {"charge_before": 1, "captures": "electron", "zero_phonon_line_eV": 2.18, "relaxation_energy_eV": 0.32, "mean_phonon_energy_meV": 32, "huang_rhys_factor": null, "classical_barrier_to_nonradiative_capture_eV": 2.69, "emission_peak_if_radiative_eV": 1.86, "emission_width_at_300_K_eV": 0.32}}, "structure": {"cell": {"a": 3.903, "c": 6.411}, "sites": [["Zn", "1a", 0, 0, 0], ["Zn", "1b", "1/3", "2/3", 0.4775], ["Se", "1a", 0, 0, 0.6166], ["S", "1b", "1/3", "2/3", 0.1136]], "relaxed_in": "r²SCAN", "starting_structure": "a calculated one from the Open Quantum Materials Database"}, "ground_state": {"method": "r²SCAN", "program": "our DFT code", "energy_above_hull_meV_per_atom": 16, "magnetic_order": "none"}, "notes_on_the_results": {"notes": ["Aligned by the mean electrostatic potential, HSE06's valence-band top lies 0.36 eV below r²SCAN's, and its conduction-band bottom 0.21 eV above r²SCAN's, whose gap is 2.08 eV with the supercell's settings. Unless it is said below, a deep level stays put while those edges move, so its depth changes by that edge's shift.", "The level (0/−2) takes more than one electron at once (negative U), and there the charge −1 lies 0.12 eV higher.", "At a charge of −2, it has 6 Zn at 2.41 to 2.79 Å and 3 S at 2.93 Å. At a charge of 0, it has 1 S at 2.16 Å and 2 Zn at 2.37 to 2.41 Å, and one S atom has moved 1.1 Å away from it. At a charge of +1, with one unpaired electron and 66% of the atoms' spin on one Se and one S, it has 1 S at 2.17 Å and 1 Zn at 2.40 Å, and one S atom has moved 1.0 Å away from it.", "At a charge of +2 it or the atoms near it can rearrange, but the best such structure that was found misses being stable by 0.02 eV where it comes nearest: it has 1 S at 2.22 Å, 1 Se at 2.42 Å and 1 Zn at 2.46 Å, and one S atom has moved 0.9 Å away from it.", "These energies put the crystal 16 meV per atom above its competing phases of other formulas, which is within the functional's error, so it is taken as level with them, which narrows the chemical potentials' range or fixes them.", "At a charge of +1 the defect can capture an electron from the conduction-band bottom, which frees 2.18 eV. The atoms then move, by 9.4 amu^½ Å in mass-weighted distance, and give 0.32 eV to phonons, so the emission peaks at 1.86 eV. Of that relaxation, 0.11 eV is the correction for the cell's size, mostly for the ions' polarisation beyond it. The motion and its forces are only those within the cell. By the forces that set off that motion, the phonons' mean energy is 32 meV, and so the Huang–Rhys factor is 10.0. That makes the band 0.24 eV wide at half its height in the cold, and 0.32 eV at 300 K. The two states' parabolas cross 2.7 eV up, which is the classical barrier to capture without light. Any error in HSE06's gap passes into these energies. Stiff modes rule the phonons' mean energy, and far softer ones the atoms' motion, so that Huang–Rhys factor can't be trusted. In our tests in GaN, this method's emission peaks were 0.15 to 0.9 eV too low.", "That near the conduction-band bottom, and at so high a charge, (0/−2) may not lie in the gap at all, given the error of the correction for the cell's size. Not every starting structure settled in the search for a distortion that traps a hole at a charge of −2, so a lower state at a charge of −1 may have been missed.", "These further numbers aren't settled. At a charge of −1 the search for a trapped hole found one that is bound by 2.37 eV, but without the hole that structure relaxes in PBEsol to 0.25 eV below the counted one at −2.", "The remaining notes are on the crystal's structure and ground state.", "Another structure of this formula, one from the Materials Project in space group P-4m2, lies 6 meV per atom below the crystal."]}, "run_times": {"this_property": ["Our DFT code, r²SCAN single point (4 atoms, 144 k-points): 4 s on 4 vCPUs (AMD EPYC).", "Our DFT code, HSE06 single point (4 atoms, 144 k-points): 11 s on 16 vCPUs (AMD EPYC).", "Our DFT code, r²SCAN single point with band energies (4 atoms, 288 k-points, bands at 4 k-points): 7 s on 4 vCPUs (AMD EPYC).", "Our DFT code, r²SCAN DFPT Γ-point phonons, permittivity and Born charges with their ground state (4 atoms, 240 k-points, further k-points of its own for the field's response): 36 s on 4 vCPUs (AMD EPYC).", "pydefect, finite-size charge corrections, 25 runs: 2 to 5 s each on 4 vCPUs, summing to 77 s.", "Its runs, timed or not, include those on the perfect crystal, and any on an element, but not those behind its hull of competing phases."]}}